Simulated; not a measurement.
{"formula": "Zn8Se7S", "space_group": "F-43m", "property": "piezoelectric response", "method": {"name": "r²SCAN, from the Berry phases and stresses of strained cells, the Born charges and the vibrations at Γ, at 0 K", "program": "dft", "known_error": "In our tests of r²SCAN on three crystals like wurtzite, d₃₃ was 2 to 20% from the measured one, and a soft crystal's coefficients, or those whose electrons' and atoms' parts largely cancel, can be much further off."}, "notes": ["The coefficients are the independent ones of one domain, in Voigt's notation, with x along a and y in the plane of a and b. e is for a held strain, and d for a free crystal.", "The remaining notes are on the crystal's structure and ground state.", "The gap in r²SCAN is typically 20 to 30% too narrow, by our tests."], "caution": "Some of these results are doubtful; see the notes after them.", "values": {"largest_longitudinal_e_C_per_m2": 0.02, "largest_longitudinal_d_pC_per_N": 0.2, "largest_shear_d_pC_per_N": 0.3, "size_of_hydrostatic_d_pC_per_N": 0.0, "largest_longitudinal_g_mV_m_per_N": 2.3, "largest_thickness_coupling_k2_percent": 0.0, "largest_shear_thickness_coupling_k2_percent": 0.0, "largest_clamped_film_e31f_C_per_m2": 0.01, "largest_harvesting_figure_GPa": 0.0, "e_C_per_m2": {"e14": -0.01}, "d_pC_per_N": {"d14": -0.3}, "elastic_constants_GPa": {"C11": 92.0, "C12": 54.1, "C44": 42.3}}, "structure": {"cell": {"a": 11.264}, "sites": [["Zn", "16e", 0.1252, 0.1252, 0.1252], ["Zn", "16e", 0.6216, 0.6216, 0.6216], ["Se", "4a", 0, 0, 0], ["Se", "24g", 0.5006, 0.25, 0.25], ["S", "4b", 0.5, 0.5, 0.5]], "relaxed_in": "r²SCAN", "starting_structure": "an ordered model of a disordered alloy, made by putting other elements into a structure from the Materials Project or the Crystallography Open Database and relaxing it with the learned potential PET-OMat"}, "ground_state": {"method": "r²SCAN", "program": "dft", "energy_above_hull_meV_per_atom": 5, "magnetic_order": "none"}, "notes_on_the_results": {"notes": ["The longitudinal e is largest in size along [111], at −0.02 C/m². Of that, +0.80 comes from the electrons with the atoms held, and −0.82 from the atoms' shifts, to which the vibration at 205 cm⁻¹ (54% Se and 46% Zn, by kinetic energy) gives −0.56.", "A plate's most nearly longitudinal thickness vibration has a coupling k² of under 0.1%, however the plate is cut. A shear thickness vibration's k² is under 0.1% in any cut.", "In a film that its substrate holds in the plane, the transverse coefficient e₃₁,f, which is the charge on its faces for a stretch in the plane, is up to 0.01 C/m² in size, with the film's normal along [001]. The harvesting figure e₃₁,f²/ε is under 0.1 GPa.", "In size, the largest longitudinal d is 0.2 pC/N, along [111]. The largest voltage coefficient g of a plate with electrodes on its faces, which is d over the free crystal's permittivity, both along its normal, is 2.3 mV m/N, along [111]. The largest shear coefficient of any cut is 0.3 pC/N in size, with the field along [001], and the shear in the plane normal to the field. The crystal isn't polar, so an equal pressure on all sides gives no polarisation.", "No total e here reaches 0.1 C/m², and two programs' values can differ by 0.02 C/m², so e and the figures that follow from it are rough."]}, "run_times": {"this_property": ["r²SCAN DFPT Γ-point phonons, permittivity and Born charges with their ground state (16 atoms, 4×4×4 k-mesh, 4×4×4 k-mesh for the density and further k-points of its own for the field's response): 63 s on 16 vCPUs (AMD EPYC).", "r²SCAN single point with Berry-phase polarisation, 3 runs (16 atoms, 5×5×5 k-mesh): 72 s to 2.2 min each on 4 vCPUs (AMD EPYC), summing to 5.5 min.", "Together these used 39 vCPU-minutes."]}}